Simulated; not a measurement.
{"formula": "AgCr2Te4", "space_group": "Fd-3m", "property": "magnetocrystalline anisotropy and orbital moments", "method": {"name": "r²SCAN with spin–orbit coupling, by second variation with a local stand-in for r²SCAN's exchange–correlation kernel in the spins' response", "program": "dft", "known_error": "We haven't tested its orbital moments against measurements."}, "notes": ["Orbital moments are means over a site's atoms, within atomic spheres, in second variation, and positive where parallel to the atom's spin.", "The finest k-mesh has 125 points, with 202 empty bands and a smearing of 0.1 eV.", "The remaining notes are on the crystal's structure and ground state.", "r²SCAN+rVV10 can give a metal moments that are too large, or that the real one lacks, and can choose the wrong order."], "structure": {"origin_choice": 2, "cell": {"a": 11.422}, "sites": [["Ag", "8a", 0.125, 0.125, 0.125], ["Cr", "16d", 0.5, 0.5, 0.5], ["Te", "32e", 0.2618, 0.2618, 0.2618]], "relaxed_in": "r²SCAN+rVV10", "starting_structure": "a measured one from the Crystallography Open Database"}, "values": {"anisotropy_constant_MJ_per_m3": null, "spin_magnetisation_T": 0.34, "orbital_moments_μB": {"spins along a": {"Ag": 0.005, "Cr": 0.007, "Te": 0.004}}}, "ground_state": {"method": "r²SCAN+rVV10", "program": "dft", "energy_above_hull_meV_per_atom": 0, "magnetic_order": "ferromagnetic"}, "notes_on_the_results": {"notes": ["Spin–orbit coupling is added to the collinear state by second variation. In r²SCAN the spin moments within atomic spheres are Ag −0.06, Cr 3.11, Te −0.18 μB.", "The crystal and its order are cubic, so to second order in the coupling no direction is favoured. The fourth-order constant that is left isn't calculated. In a metal it is usually some hundredths of a MJ/m³, but can be much more where an atom has a large orbital moment.", "The remaining notes are on the crystal's structure and ground state.", "Spin–orbit coupling takes the ground state's density of states at the Fermi level from 0.37 to 0.29 per eV per atom."]}, "run_times": {"this_property": ["r²SCAN single point with force-theorem magnetic anisotropy (14 atoms, 5×5×5 k-mesh, spin-polarised): 38 s on 16 vCPUs (AMD EPYC)."]}}